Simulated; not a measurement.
{"formula": "NaBa2IO6", "space_group": "Fm-3m", "property": "effective masses", "method": {"name": "r²SCAN without spin–orbit coupling or phonons, as the bare bands' conductivity masses, averaged over each edge's carriers at 300 K", "program": "The DFT code and BoltzTraP2 26.3.1", "known_error": "In our tests against HSE06 with spin–orbit coupling, r²SCAN's mean masses were 8% off for the electrons of 12 semiconductors and 13% off for the holes of nine, which were mostly too light."}, "notes": ["The distance to the next band is the least at one k-point, among the states within 0.1 eV of the edge.", "The remaining notes are on the crystal's structure and ground state.", "The gap in r²SCAN is typically 20 to 30% too narrow, by our tests."], "values": {"electron_mass_mₑ": 0.53, "electron_density_of_states_mass_mₑ": 0.52, "effective_density_of_conduction_states_at_300_K_per_cm3": 9.5e+18, "conduction_bottom_at": "Γ", "distance_to_the_next_conduction_band_eV": 2.3, "hole_mass_mₑ": 2.9, "hole_density_of_states_mass_mₑ": 8.8, "effective_density_of_valence_states_at_300_K_per_cm3": 6.5e+20, "valence_top_at": "Γ", "distance_to_the_next_valence_band_eV": 0.0}, "structure": {"cell": {"a": 8.344}, "sites": [["Na", "4a", 0, 0, 0], ["Ba", "8c", 0.25, 0.25, 0.25], ["I", "4b", 0.5, 0.5, 0.5], ["O", "24e", 0.2744, 0, 0]], "relaxed_in": "r²SCAN", "starting_structure": "a calculated one from the Materials Project"}, "ground_state": {"method": "r²SCAN", "program": "dft", "energy_above_hull_meV_per_atom": 0, "magnetic_order": "none"}, "notes_on_the_results": {"notes": ["Three bands meet at the valence top."]}, "run_times": {"this_property": ["r²SCAN single point with band energies, 3 runs (10 atoms, 4×4×4 k-mesh): from 8 s (bands at 20 k-points) to 20 s (bands at 112 k-points) on 4 vCPUs (AMD EPYC), summing to 44 s.", "r²SCAN single point with band energies, 2 runs (10 atoms, 4×4×4 k-mesh, bands at 320 k-points): 9 to 15 s each on 16 vCPUs (AMD EPYC).", "BoltzTraP2, band interpolation and Boltzmann transport (10 atoms, 4 bands, 194 irreducible k-points): 5 s on 4 vCPUs (Intel Xeon).", "Together these used 9.7 vCPU-minutes."]}}